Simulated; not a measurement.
{"subject": "Diffusion of Sn along the coincidence interface of Ru(0001) with N-terminated TiN(111)", "series": ["Solutes and the host's own atoms diffusing along the coincidence interface of Ru(0001) with N-terminated TiN(111), in which the moving element changes", "Diffusion of Sn along interfaces of Ru (hcp), in which the liner or cap changes"], "method": "Plane-wave PAW r²SCAN, at a cutoff of 510 eV, with no spin–orbit coupling, zero-point energy, tunnelling or entropy. The periodic cell has 187 sites and one defect, 10.8 Å from its images. Its size is fixed, as are the atoms at its second interface, 12.3 Å away through the Ru and 8.9 Å on the other side. The perfect crystal's cell has 96 sites, and meshes that are about as dense. A learned potential proposed the defect's forms and the hops between them, some of several atoms at once, from 4.5 Å into the Ru, where heights are negative, to 1.0 Å beyond the interface. The guest wasn't tried on the sites of the TiN or inside that, where it may lie lower. An optimiser of ours then relaxed on r²SCAN's forces the forms that might be lowest, and the forms and saddles of the lowest routes, aiming at 0.03 eV/Å, on 4 k-points and with a Gaussian smearing of 0.25 eV. Those runs had no spin. It passed by those of the host's hops that the potential, corrected by the case's DFT results, put about 0.3 eV or more under their route's top. For some lesser hop it found only a path that stays under the route's top, and no saddle. Hops in which atoms pass from site to site in a ring round the cell were left out. Each relaxed hop was traced from end to end, in steps that move no atom by more than about 1 Å, so a short one may have no points but its ends and its top. No frequencies were calculated. Each energy is a single point on 27 k-points, with a search for lower electronic states, extrapolated from a smearing of 0.15 eV. There the program solves a few k-points and interpolates to the rest, and the search's trials take a coarser mesh. The other methods are such single points on r²SCAN's deciding structures, on 27 k-points, scaled to their own volume of Ru: PBEsol (480 eV, lengths × 0.9954) and RPBE (480 eV, lengths × 1.0116). Lengths, charges and moments are r²SCAN's. A route is a chain of hops that carries Sn on without end, at least partly along the named direction, and its migration barrier is its highest point over that defect's lowest form. A guest and its vacancy or extra atom travel together, within about half the cell's width, so routes on which they part are left out. Each activation energy counts from the lowest state in its own cell, so where the interface binds the mover it can have a higher one than the crystal and still carry more. An activation energy adds the cost of forming that defect from the lowest state of Sn in the same cell, with the host's atoms taken from or given to the perfect crystal.", "known_errors": "In random cases without a gap, a second search, twice as hard and on another potential, changed the easiest direction's value by 0.03 eV on average (2% of the mean value), and by over 0.1 eV in 4 of 32, and the other direction's by 0.02 eV on average (1% of the mean value), and by over 0.1 eV in 3 of 32. In tests, mostly of metals' grain boundaries, a new search in a cell of about twice the area changed the easiest direction's value by 0.15 eV on average (8% of the mean value), and by over 0.1 eV in 7 of 12, and the other direction's by 0.13 eV on average (6% of the mean value), and by over 0.1 eV in 3 of 11. One ordered boundary or interface at 0 K isn't a real one, which is more disordered and has many routes.", "lab_check": "This sort missed its lab check, of activation energies along wires' interfaces. Differences between liners or caps were off by 0.39 eV, or 128% of their measured size. Real liners and caps are often amorphous, and ours are crystals.", "clean_interface": {"method": "r²SCAN", "surface_cells_of_wire_and_partner": [16, 13], "angle_between_their_shortest_lattice_vectors_deg": 13.9, "wire_strain_percent": 0, "partner_principal_strains_percent": [0.3, 0.3], "wire_thickness_A": 12.3, "partner_thickness_A": 8.9, "wire_atoms_in_a_full_layer": 16, "wire_atoms_added_at_the_interface": 0, "wires_outer_layers": [{"atoms": 16, "spacing_from_the_partners_first_layer_A": 1.81}], "pairs_across_the_interface": {"Ru-N": {"shortest_A": 2.0, "within_2.6_A": {"pairs_per_nm2": 23.7, "mean_A": 2.21}}, "Ru-Ti": {"shortest_A": 2.84, "within_3.67_A": {"pairs_per_nm2": 36.5, "mean_A": 3.27}}}, "work_of_separation_J_m2": 2.63, "work_of_parting_one_layer_within_the_wire_J_m2": 5.77, "found_by": "learned potentials' searches over translations and the number of the wire's atoms, with the lowest forms relaxed in r²SCAN. The orientation and termination were chosen, and the interface was kept sharp."}, "in_the_perfect_crystal": [{"defect": "Sn on a site", "searched": {"PET-MAD": {"starts": 5, "forms": 1}, "r²SCAN": {"forms": 1}}, "forms": [{"form": "A", "Sn": {"neighbours_A": {"Ru": [2.72, 2.72, 2.72, 2.72, 2.72, 2.72, 2.76, 2.76, 2.76, 2.76, 2.76, 2.77]}, "next_atom_beyond_those_A": 3.78, "Voronoi_volume_A3": 14.5, "from_the_nearest_Ru_site_A": 0.0, "Bader_charge_e": 0.64}, "over_the_lowest_form_eV": {"r²SCAN": 0.0}}], "lowest_form_over_the_lowest_state_of_Sn_here_eV": {"r²SCAN": 0.0, "PBEsol": 0.0, "RPBE": 0.0}}, {"defect": "Sn in place of Ru, with one Ru vacancy", "searched": {"PET-MAD": {"starts": 40, "forms": 8, "paths": 30}, "r²SCAN": {"forms": 3, "paths": 3, "further_tops_looked_at": 3}}, "forms": [{"form": "A", "Sn": {"neighbours_A": {"Ru": [2.66, 2.66, 2.69, 2.69, 2.76, 2.76, 2.77, 2.82, 2.82, 2.83, 2.83]}, "next_atom_beyond_those_A": 3.67, "Voronoi_volume_A3": 16.1, "from_the_nearest_Ru_site_A": 0.16, "Bader_charge_e": 0.61}, "emptiest_Ru_site_before_it_was_emptied": {"neighbours_A": {"Ru": [2.64, 2.64, 2.64, 2.64, 2.64, 2.64, 2.7, 2.7, 2.7, 2.7, 2.7, 2.7]}, "next_atom_beyond_those_A": 3.78, "Voronoi_volume_A3": 13.5}, "nearest_atom_to_that_site_now_A": 2.48, "Sn_to_that_A": 2.48, "over_the_lowest_form_eV": {"r²SCAN": 0.0}}, {"form": "B", "Sn": {"neighbours_A": {"Ru": [2.68, 2.68, 2.7, 2.71, 2.71, 2.73, 2.77, 2.77, 2.81, 2.82, 2.9]}, "next_atom_beyond_those_A": 3.67, "Voronoi_volume_A3": 16.0, "from_the_nearest_Ru_site_A": 0.13, "Bader_charge_e": 0.59}, "emptiest_Ru_site_before_it_was_emptied": {"neighbours_A": {"Ru": [2.64, 2.64, 2.64, 2.64, 2.64, 2.64, 2.7, 2.7, 2.7, 2.7, 2.7, 2.7]}, "next_atom_beyond_those_A": 3.78, "Voronoi_volume_A3": 13.5}, "nearest_atom_to_that_site_now_A": 2.57, "Sn_to_that_A": 2.57, "over_the_lowest_form_eV": {"r²SCAN": 0.1}}], "lowest_form_over_the_lowest_state_of_Sn_here_eV": {"r²SCAN": 2.25, "PBEsol": 2.44, "RPBE": 2.1}, "main_hops": [{"hop": 1, "between_forms": ["B", "B"], "atoms_that_move_A": [["Sn", 2.44]], "Sn_at_the_top": {"neighbours_A": {"Ru": [2.46, 2.51, 2.52, 2.59, 2.9, 2.9, 2.91, 2.91]}, "next_atom_beyond_those_A": 3.49, "Voronoi_volume_A3": 17.8, "Bader_charge_e": 0.67}, "top_over_its_two_ends_eV": {"r²SCAN": [0.96, 0.96]}, "top_over_the_lowest_form_eV": {"r²SCAN": 1.06}}, {"hop": 2, "between_forms": ["B", "one that isn't listed"], "atoms_that_move_A": [["Ru", 2.6]], "Ru_at_the_top": {"neighbours_A": {"Ru": [2.38, 2.44, 2.44, 2.54, 2.79, 2.79, 2.84, 2.84]}, "next_atom_beyond_those_A": 3.42, "Voronoi_volume_A3": 16.8, "Bader_charge_e": 0.08}, "top_over_the_lowest_form_eV": {"r²SCAN": 2.52}}, {"hop": 3, "between_forms": ["B", "B"], "atoms_that_move_A": [["Ru", 2.8]], "Ru_at_the_top": {"neighbours_A": {"Ru": [2.35, 2.48, 2.48, 2.79, 2.79, 2.79, 2.79], "Sn": [2.63]}, "next_atom_beyond_those_A": 3.43, "Voronoi_volume_A3": 16.9, "Bader_charge_e": -0.01}, "top_over_its_two_ends_eV": {"r²SCAN": [2.44, 2.44]}, "top_over_the_lowest_form_eV": {"r²SCAN": 2.53}}], "lowest_route_in_any_direction": {"hops_in_a_repeat": 5, "repeat_A": 2.7, "highest_hop": 3, "migration_barrier_eV": {"r²SCAN": 2.53, "PBEsol": 2.62, "RPBE": 2.34}}}, {"defect": "Sn as an interstitial, or on a site beside an interstitial Ru atom", "not_calculated": "The learned potential put this defect's forms, and any routes that it found, over 1 eV above another's."}], "at_the_interface": [{"defect": "Sn on a site", "searched": {"PET-MAD": {"starts": 28, "forms": 12}, "r²SCAN": {"forms": 6}}, "forms": [{"form": "A", "Sn": {"height_A": -2.88, "neighbours_A": {"Ru": [2.73, 2.73, 2.73, 2.74, 2.74, 2.74, 2.78, 2.78, 2.78, 2.8, 2.8, 2.8]}, "next_atom_beyond_those_A": 3.58, "Voronoi_volume_A3": 14.9, "from_the_nearest_Ru_site_A": 0.05, "Bader_charge_e": 0.59}, "over_the_lowest_form_eV": {"r²SCAN": 0.0}}, {"form": "B", "Sn": {"height_A": -0.89, "neighbours_A": {"N": [2.12]}, "next_atom_beyond_those_A": 2.66, "Voronoi_volume_A3": 13.9, "from_the_nearest_Ru_site_A": 0.05, "Bader_charge_e": 0.97}, "over_the_lowest_form_eV": {"r²SCAN": 0.09}}, {"form": "C", "Sn": {"height_A": -0.9, "neighbours_A": {"N": [2.37, 2.39]}, "next_atom_beyond_those_A": 2.66, "Voronoi_volume_A3": 13.7, "from_the_nearest_Ru_site_A": 0.1, "Bader_charge_e": 1.04}, "over_the_lowest_form_eV": {"r²SCAN": 0.1}}], "lowest_form_over_the_lowest_state_of_Sn_here_eV": {"r²SCAN": 0.0, "PBEsol": 0.0, "RPBE": 0.0}}, {"defect": "Sn in place of Ru, with one Ru vacancy", "searched": {"PET-MAD": {"starts": 288, "forms": 266, "paths": 402}, "r²SCAN": {"forms": 26, "paths": 20, "further_tops_looked_at": 19}}, "forms": [{"form": "A", "Sn": {"height_A": -2.72, "neighbours_A": {"Ru": [2.69, 2.69, 2.73, 2.73, 2.73, 2.75, 2.8, 2.81, 2.85, 2.9, 2.9]}, "next_atom_beyond_those_A": 3.52, "Voronoi_volume_A3": 16.5, "from_the_nearest_Ru_site_A": 0.23, "Bader_charge_e": 0.58}, "emptiest_Ru_site_before_it_was_emptied": {"height_A": -0.82, "neighbours_A": {"N": [2.2, 2.25]}, "next_atom_beyond_those_A": 2.6, "Voronoi_volume_A3": 12.6}, "nearest_atom_to_that_site_now_A": 2.28, "Sn_to_that_A": 2.44, "over_the_lowest_form_eV": {"r²SCAN": 0.0}}, {"form": "B", "Sn": {"height_A": -0.89, "neighbours_A": {"N": [2.14]}, "next_atom_beyond_those_A": 2.68, "Voronoi_volume_A3": 14.6, "from_the_nearest_Ru_site_A": 0.11, "Bader_charge_e": 0.94}, "emptiest_Ru_site_before_it_was_emptied": {"height_A": -0.91, "neighbours_A": {"N": [2.09]}, "next_atom_beyond_those_A": 2.56, "Voronoi_volume_A3": 12.6}, "nearest_atom_to_that_site_now_A": 2.14, "Sn_to_that_A": 2.68, "over_the_lowest_form_eV": {"r²SCAN": 0.81}}, {"form": "C", "Sn": {"height_A": -0.87, "neighbours_A": {"N": [2.09]}, "next_atom_beyond_those_A": 2.69, "Voronoi_volume_A3": 14.8, "from_the_nearest_Ru_site_A": 0.21, "Bader_charge_e": 0.94}, "emptiest_Ru_site_before_it_was_emptied": {"height_A": -0.93, "neighbours_A": {"N": [2.03]}, "next_atom_beyond_those_A": 2.54, "Voronoi_volume_A3": 12.9}, "nearest_atom_to_that_site_now_A": 2.01, "Sn_to_that_A": 2.56, "over_the_lowest_form_eV": {"r²SCAN": 0.84}}, {"form": "D", "Sn": {"height_A": -0.88, "neighbours_A": {"N": [2.12]}, "next_atom_beyond_those_A": 2.65, "Voronoi_volume_A3": 13.9, "from_the_nearest_Ru_site_A": 0.06, "Bader_charge_e": 0.97}, "emptiest_Ru_site_before_it_was_emptied": {"height_A": -0.93, "neighbours_A": {"N": [2.1]}, "next_atom_beyond_those_A": 2.55, "Voronoi_volume_A3": 12.7}, "nearest_atom_to_that_site_now_A": 2.09, "Sn_to_that_A": 4.75, "over_the_lowest_form_eV": {"r²SCAN": 1.0}}, {"form": "E", "Sn": {"height_A": -0.92, "neighbours_A": {"N": [2.11]}, "next_atom_beyond_those_A": 2.63, "Voronoi_volume_A3": 15.0, "from_the_nearest_Ru_site_A": 0.1, "Bader_charge_e": 0.96}, "emptiest_Ru_site_before_it_was_emptied": {"height_A": -0.95, "neighbours_A": {"N": [2.0]}, "next_atom_beyond_those_A": 2.55, "Voronoi_volume_A3": 12.8}, "nearest_atom_to_that_site_now_A": 2.02, "Sn_to_that_A": 2.65, "over_the_lowest_form_eV": {"r²SCAN": 1.49}}], "lowest_form_over_the_lowest_state_of_Sn_here_eV": {"r²SCAN": 0.23, "PBEsol": 0.56, "RPBE": 0.16}, "main_hops": [{"hop": 1, "between_forms": ["E", "C"], "atoms_that_move_A": [["Sn", 2.51]], "Sn_at_the_top": {"height_A": -0.79, "neighbours_A": {"N": [2.1]}, "next_atom_beyond_those_A": 2.53, "Voronoi_volume_A3": 16.0, "Bader_charge_e": 1.08}, "top_over_its_two_ends_eV": {"r²SCAN": [0.46, 1.11]}, "top_over_the_lowest_form_eV": {"r²SCAN": 1.95}}, {"hop": 2, "between_forms": ["B", "D"], "atoms_that_move_A": [["Ru", 2.63]], "Ru_at_the_top": {"height_A": -0.94, "neighbours_A": {"N": [1.99]}, "next_atom_beyond_those_A": 2.4, "Voronoi_volume_A3": 15.7, "Bader_charge_e": 0.37, "moment_muB": 1.17}, "top_over_its_two_ends_eV": {"r²SCAN": [1.99, 1.8]}, "top_over_the_lowest_form_eV": {"r²SCAN": 2.8}}], "lowest_route_along_[2-1-10]": {"hops_in_a_repeat": 27, "repeat_A": {"[2-1-10]": 5.41, "[01-10]": 9.37}, "highest_hop": 2, "migration_barrier_eV": {"r²SCAN": 2.8, "PBEsol": 2.89, "RPBE": 2.65}}, "lowest_route_along_[01-10]": {"hops_in_a_repeat": 27, "repeat_A": {"[2-1-10]": 5.41, "[01-10]": 9.37}, "highest_hop": 2, "migration_barrier_eV": {"r²SCAN": 2.8, "PBEsol": 2.89, "RPBE": 2.65}}}, {"defect": "Sn as an interstitial, or on a site beside an interstitial Ru atom", "not_calculated": "The learned potential put this defect's forms, and any routes that it found, over 1 eV above another's."}], "result": {"in the perfect crystal": {"carried_in_r²SCAN_by": "Sn in place of Ru, with one Ru vacancy", "activation_energy_eV": {"r²SCAN": 4.78, "PBEsol": 5.06, "RPBE": 4.45}}, "along [2-1-10]": {"carried_in_r²SCAN_by": "Sn in place of Ru, with one Ru vacancy", "activation_energy_eV": {"r²SCAN": 3.03, "PBEsol": 3.46, "RPBE": 2.82}}, "along [01-10]": {"carried_in_r²SCAN_by": "Sn in place of Ru, with one Ru vacancy", "activation_energy_eV": {"r²SCAN": 3.03, "PBEsol": 3.46, "RPBE": 2.82}}, "segregation_energy_eV_negative_if_bound": {"r²SCAN": -0.29, "PBEsol": -0.48, "RPBE": -0.34}, "easiest_top_over_the_lowest_state_in_the_perfect_crystal_eV": {"r²SCAN": 2.73, "PBEsol": 2.98, "RPBE": 2.48}, "easiest_direction_less_the_perfect_crystal_eV": {"r²SCAN": -1.76, "PBEsol": -1.6, "RPBE": -1.63}, "agreement": "The methods agree on the sign. In r²SCAN, PBEsol and RPBE the activation energy is lower along the interface. They span 0.16 eV, or 9% of the largest.", "with_the_segregation_energy_counted": {"about": "That difference plus the segregation energy is the change in the activation energy of the flux of Sn, while it's dilute and in equilibrium with the perfect crystal. A strongly bound one soon fills its sites, and then gains less.", "easiest_direction_less_the_perfect_crystal_eV": {"r²SCAN": -2.05, "PBEsol": -2.08, "RPBE": -1.97}, "agreement": "The methods agree on the sign. In r²SCAN, PBEsol and RPBE that flux has a lower activation energy along the interface. They span 0.11 eV, or 5% of the largest."}, "log10_rates": {"about": "The common logarithm of (kT/h) exp(−E/kT), per second, with that activation energy as E. The prefactor is assumed, and entropies and correlation are left out, so it may be off by a few powers of ten.", "at_100_C": {"easiest direction": {"r²SCAN": -28.0, "PBEsol": -33.8, "RPBE": -25.2, "spread": 8.6}, "perfect crystal": {"r²SCAN": -51.7, "PBEsol": -55.4, "RPBE": -47.2, "spread": 8.2}}, "at_400_C": {"easiest direction": {"r²SCAN": -9.5, "PBEsol": -12.8, "RPBE": -8.0, "spread": 4.8}, "perfect crystal": {"r²SCAN": -22.6, "PBEsol": -24.7, "RPBE": -20.2, "spread": 4.5}}}}, "structures": {"of": "Sn in place of Ru, with one Ru vacancy, at the interface, relaxed in r²SCAN", "cell_A": [[10.8172, 0.0, 0.0], [-5.4086, 9.368, 0.0], [0.0, 0.0, 21.232]], "interface_at_z_A": 10.62, "symbols": "Ti Ti Ti Ti Ti Ti Ti Ti Ti Ti Ti Ti Ti N N N N N N N N N N N N N Ru Ru Ru Ru Ru Ru Ru Ru Ru Ru Ru Ru Ru Ru Ru Ru N N N N N N N N N N N N N Ti Ti Ti Ti Ti Ti Ti Ti Ti Ti Ti Ti Ti N N N N N N N N N N N N N Ti Ti Ti Ti Ti Ti Ti Ti Ti Ti Ti Ti Ti N N N N N N N N N N N N N Ru Ru Ru Ru Ru Ru Ru Ru Ru Ru Ru Ru Ru Ru Ru Ru Ru Ru Ru Ru Ru Ru Ru Ru Ru Ru Ru Ru Ru Ru Ru Ru Ru Ru Ru Ru Ru Ru Ru Ru Ru Ru Ru Ru Ru Ru Ru Ru Ru Ru Ru Ru Ru Ru Ru Ru Ru Ru Ru Ru Ru Ru Ru Ru Ru Ru Ru Ru Ru Ru Ru Ru Ru Ru Ru Ru Ru Ru Sn", "lowest_form_A": [[7.05, 2.64, 17.57], [9.14, 0.45, 17.53], [-0.86, 3.33, 17.61], [5.87, 7.68, 17.61], [1.25, 1.21, 17.66], [2.05, 4.12, 17.53], [-2.89, 5.52, 17.57], [-2.04, 8.42, 17.53], [4.15, 1.97, 17.61], [5.0, 4.84, 17.57], [-0.01, 6.27, 17.53], [0.85, 9.13, 17.53], [2.9, 6.96, 17.53], [8.69, 2.13, 18.5], [5.36, 9.35, 18.65], [0.83, 2.95, 18.65], [-3.27, 7.19, 18.5], [2.96, 0.7, 18.65], [3.74, 3.67, 18.5], [-1.24, 5.04, 18.5], [-0.4, 7.94, 18.65], [5.81, 1.44, 18.5], [6.66, 4.33, 18.43], [1.65, 5.78, 18.65], [2.5, 8.64, 18.65], [4.58, 6.51, 18.5], [-4.25, 8.99, 20.37], [-0.08, 2.08, 20.37], [-1.44, 4.42, 20.41], [-2.9, 6.71, 20.42], [-1.46, 8.97, 20.31], [2.67, 1.92, 20.37], [1.29, 4.35, 20.31], [-0.12, 6.71, 20.39], [1.29, 9.0, 20.39], [5.38, 1.93, 20.41], [3.97, 4.24, 20.42], [2.57, 6.64, 20.39], [3.92, 9.04, 20.31], [8.09, 2.05, 20.42], [6.66, 4.33, 20.43], [5.22, 6.63, 20.41], [-3.38, 7.25, 11.6], [-1.24, 5.07, 11.49], [-0.42, 7.93, 11.5], [0.84, 2.91, 11.62], [1.63, 5.79, 11.46], [2.45, 8.64, 11.49], [2.89, 0.7, 11.64], [3.7, 3.58, 11.55], [4.53, 6.52, 11.5], [10.76, 0.03, 11.63], [5.79, 1.41, 11.48], [6.67, 4.41, 11.41], [8.7, 2.15, 11.5], [6.19, 6.04, 12.55], [8.28, 3.84, 12.51], [-1.7, 6.77, 12.53], [-0.44, 1.73, 12.49], [0.4, 4.6, 12.57], [1.23, 7.45, 12.59], [-3.8, 8.91, 12.52], [2.49, 2.38, 12.51], [3.29, 5.27, 12.54], [4.11, 8.18, 12.56], [4.57, 0.22, 12.55], [5.44, 3.1, 12.4], [7.47, 0.97, 12.53], [-2.93, 5.53, 13.83], [-0.87, 3.37, 13.84], [-0.02, 6.25, 13.83], [1.23, 1.21, 13.89], [2.06, 4.1, 13.85], [2.9, 6.97, 13.83], [-2.09, 8.42, 13.87], [4.15, 1.94, 13.85], [4.99, 4.82, 13.81], [5.81, 7.7, 13.87], [0.81, 9.14, 13.83], [7.05, 2.66, 13.8], [9.13, 0.49, 13.85], [6.64, 4.33, 15.01], [8.73, 2.16, 15.04], [-1.24, 5.05, 15.04], [5.39, 9.38, 15.08], [0.82, 2.9, 15.07], [1.66, 5.8, 15.05], [-3.33, 7.22, 15.05], [2.9, 0.73, 15.08], [3.74, 3.62, 15.03], [4.54, 6.52, 15.05], [-0.41, 7.91, 15.04], [5.81, 1.44, 15.03], [2.46, 8.65, 15.05], [8.31, 3.85, 16.21], [-0.41, 1.69, 16.29], [0.41, 4.57, 16.26], [-3.76, 8.91, 16.29], [2.48, 2.4, 16.28], [3.32, 5.29, 16.24], [-1.67, 6.74, 16.24], [4.57, 0.25, 16.25], [5.4, 3.13, 16.21], [6.23, 6.02, 16.22], [1.24, 7.45, 16.27], [7.48, 0.97, 16.24], [4.15, 8.18, 16.26], [-0.1, 0.44, 1.21], [-1.43, 2.78, 1.24], [-2.81, 5.11, 1.25], [-4.17, 7.46, 1.24], [2.6, 0.42, 1.21], [1.27, 2.76, 1.21], [-0.08, 5.11, 1.22], [-1.45, 7.45, 1.21], [5.3, 0.41, 1.22], [3.96, 2.75, 1.24], [2.61, 5.11, 1.21], [1.25, 7.45, 1.21], [8.02, 0.43, 1.21], [6.67, 2.78, 1.25], [5.32, 5.1, 1.25], [3.95, 7.47, 1.22], [3.97, 9.01, 3.34], [8.04, 1.99, 3.35], [6.68, 4.32, 3.39], [5.31, 6.67, 3.35], [-4.15, 9.01, 3.35], [-0.08, 1.99, 3.36], [-1.44, 4.33, 3.35], [-2.8, 6.67, 3.35], [-1.44, 9.0, 3.34], [2.62, 1.98, 3.36], [1.27, 4.33, 3.34], [-0.09, 6.67, 3.35], [1.27, 9.01, 3.36], [5.32, 1.98, 3.35], [3.97, 4.32, 3.35], [2.62, 6.67, 3.35], [8.04, 0.41, 5.49], [6.68, 2.75, 5.47], [5.33, 5.12, 5.48], [3.99, 7.45, 5.52], [-0.07, 0.42, 5.49], [-1.43, 2.77, 5.5], [-2.78, 5.11, 5.48], [-4.13, 7.45, 5.5], [2.63, 0.43, 5.49], [1.27, 2.77, 5.49], [-0.08, 5.11, 5.52], [-1.42, 7.45, 5.5], [5.33, 0.42, 5.5], [3.97, 2.77, 5.5], [2.62, 5.11, 5.51], [1.28, 7.45, 5.52], [3.99, 9.01, 7.62], [8.07, 1.95, 7.61], [5.34, 6.69, 7.66], [-4.11, 9.01, 7.61], [-0.06, 1.98, 7.6], [-1.39, 4.33, 7.67], [-2.76, 6.69, 7.64], [-1.42, 9.01, 7.61], [2.64, 1.99, 7.6], [1.29, 4.34, 7.62], [-0.06, 6.67, 7.66], [1.29, 9.04, 7.68], [5.32, 1.94, 7.62], [3.97, 4.32, 7.64], [2.64, 6.67, 7.65], [8.08, 0.35, 9.74], [5.31, 5.23, 10.04], [4.02, 7.46, 9.69], [-0.04, 0.38, 9.66], [-1.44, 2.68, 9.69], [-2.66, 5.14, 10.01], [-4.01, 7.48, 9.68], [2.68, 0.49, 9.66], [1.23, 2.77, 9.65], [-0.06, 5.09, 9.73], [-1.33, 7.53, 9.69], [5.35, 0.49, 9.72], [3.91, 2.84, 9.71], [2.6, 5.15, 9.7], [1.3, 7.46, 9.73], [6.69, 4.24, 7.89]], "top_of_the_easiest_route_A": [[7.05, 2.64, 17.57], [9.14, 0.45, 17.53], [-0.86, 3.33, 17.61], [5.87, 7.68, 17.61], [1.25, 1.21, 17.66], [2.05, 4.12, 17.53], [-2.89, 5.52, 17.57], [-2.04, 8.42, 17.53], [4.15, 1.97, 17.61], [5.0, 4.84, 17.57], [-0.01, 6.27, 17.53], [0.85, 9.13, 17.53], [2.9, 6.96, 17.53], [8.69, 2.13, 18.5], [5.36, 9.35, 18.65], [0.83, 2.95, 18.65], [-3.27, 7.19, 18.5], [2.96, 0.7, 18.65], [3.74, 3.67, 18.5], [-1.24, 5.04, 18.5], [-0.4, 7.94, 18.65], [5.81, 1.44, 18.5], [6.66, 4.33, 18.43], [1.65, 5.78, 18.65], [2.5, 8.64, 18.65], [4.58, 6.51, 18.5], [-4.25, 8.99, 20.37], [-0.08, 2.08, 20.37], [-1.44, 4.42, 20.41], [-2.9, 6.71, 20.42], [-1.46, 8.97, 20.31], [2.67, 1.92, 20.37], [1.29, 4.35, 20.31], [-0.12, 6.71, 20.39], [1.29, 9.0, 20.39], [5.38, 1.93, 20.41], [3.97, 4.24, 20.42], [2.57, 6.64, 20.39], [3.92, 9.04, 20.31], [8.09, 2.05, 20.42], [6.66, 4.33, 20.43], [5.22, 6.63, 20.41], [-3.37, 7.14, 11.52], [-1.28, 4.97, 11.52], [-0.38, 7.84, 11.48], [0.81, 2.83, 11.63], [1.65, 5.69, 11.6], [2.5, 8.56, 11.41], [2.9, 0.64, 11.63], [3.74, 3.52, 11.59], [4.52, 6.42, 11.45], [10.78, -0.05, 11.62], [5.84, 1.35, 11.54], [6.62, 4.27, 11.37], [8.75, 2.06, 11.56], [6.19, 5.94, 12.53], [8.31, 3.78, 12.6], [-1.68, 6.66, 12.48], [-0.4, 1.6, 12.59], [0.38, 4.53, 12.52], [1.23, 7.37, 12.62], [-3.78, 8.82, 12.51], [2.49, 2.33, 12.49], [3.3, 5.2, 12.51], [4.14, 8.08, 12.58], [4.57, 0.16, 12.52], [5.42, 3.0, 12.52], [7.51, 0.87, 12.58], [-2.94, 5.48, 13.82], [-0.86, 3.32, 13.86], [-0.03, 6.2, 13.84], [1.25, 1.15, 13.89], [2.06, 4.04, 13.86], [2.9, 6.92, 13.84], [-2.08, 8.36, 13.84], [4.15, 1.88, 13.85], [4.99, 4.76, 13.82], [5.82, 7.64, 13.84], [0.82, 9.08, 13.84], [7.05, 2.6, 13.83], [9.14, 0.42, 13.86], [6.63, 4.29, 15.03], [8.72, 2.12, 15.06], [-1.25, 5.02, 15.04], [5.4, 9.32, 15.08], [0.81, 2.86, 15.08], [1.67, 5.75, 15.04], [-3.33, 7.16, 15.03], [2.9, 0.7, 15.06], [3.74, 3.58, 15.04], [4.55, 6.47, 15.04], [-0.41, 7.89, 15.04], [5.82, 1.39, 15.04], [2.47, 8.61, 15.05], [8.32, 3.82, 16.22], [-0.41, 1.66, 16.29], [0.41, 4.55, 16.26], [-3.75, 8.88, 16.28], [2.48, 2.37, 16.28], [3.32, 5.26, 16.24], [-1.67, 6.71, 16.24], [4.57, 0.22, 16.25], [5.39, 3.1, 16.22], [6.24, 5.99, 16.22], [1.24, 7.43, 16.26], [7.49, 0.93, 16.25], [4.16, 8.14, 16.26], [-0.1, 0.45, 1.21], [-1.44, 2.8, 1.24], [-2.81, 5.14, 1.25], [-4.17, 7.48, 1.24], [2.6, 0.44, 1.2], [1.26, 2.79, 1.2], [-0.08, 5.13, 1.22], [-1.46, 7.48, 1.21], [5.3, 0.43, 1.22], [3.96, 2.77, 1.23], [2.61, 5.13, 1.22], [1.26, 7.47, 1.21], [8.02, 0.45, 1.21], [6.67, 2.8, 1.24], [5.32, 5.13, 1.25], [3.95, 7.49, 1.22], [3.96, 9.06, 3.35], [8.02, 2.04, 3.35], [6.67, 4.38, 3.37], [5.3, 6.71, 3.38], [-4.15, 9.05, 3.35], [-0.09, 2.03, 3.35], [-1.44, 4.38, 3.34], [-2.8, 6.72, 3.36], [-1.44, 9.05, 3.34], [2.62, 2.02, 3.34], [1.27, 4.37, 3.34], [-0.08, 6.73, 3.36], [1.26, 9.06, 3.34], [5.32, 2.03, 3.34], [3.97, 4.38, 3.35], [2.61, 6.72, 3.36], [8.03, 0.5, 5.5], [6.66, 2.86, 5.48], [5.33, 5.19, 5.53], [3.96, 7.53, 5.54], [-0.09, 0.47, 5.48], [-1.44, 2.85, 5.5], [-2.79, 5.19, 5.49], [-4.13, 7.53, 5.5], [2.64, 0.5, 5.48], [1.27, 2.8, 5.42], [-0.06, 5.19, 5.48], [-1.43, 7.52, 5.5], [5.32, 0.51, 5.5], [3.96, 2.86, 5.49], [2.63, 5.19, 5.51], [1.27, 7.54, 5.54], [3.95, 9.13, 7.64], [8.01, 2.11, 7.58], [6.71, 4.46, 7.67], [5.32, 6.77, 7.66], [-4.12, 9.12, 7.58], [-0.07, 2.05, 7.54], [-1.42, 4.51, 7.55], [-2.78, 6.73, 7.64], [-1.42, 9.11, 7.59], [2.62, 2.09, 7.58], [1.28, 4.37, 7.52], [-0.04, 6.75, 7.67], [1.28, 9.17, 7.65], [5.32, 2.12, 7.59], [3.96, 4.49, 7.65], [2.58, 6.75, 7.74], [8.05, 0.61, 9.77], [6.55, 2.96, 9.72], [5.37, 5.33, 9.81], [3.97, 7.56, 9.76], [-0.02, 0.41, 9.65], [-2.75, 5.31, 10.06], [-4.03, 7.62, 9.66], [2.67, 0.56, 9.64], [1.23, 2.8, 9.67], [-1.34, 7.58, 9.68], [5.33, 0.71, 9.66], [3.89, 3.03, 9.66], [1.22, 5.42, 9.68], [1.27, 7.84, 9.84], [-1.4, 3.02, 9.72]]}, "run_times": ["search for forms and paths on the learned potential PET-MAD, 17 runs (95 to 187 atoms): 2 to 2,326 s each on 8 vCPUs (AMD EPYC, Intel Xeon).", "search for forms and paths on the learned potential PET-MAD, 2 runs (186 to 188 atoms): 7,203 to 12,155 s each on 16 vCPUs (AMD EPYC).", "force constants on the learned potential PET-MAD, from which DFT's optimiser starts, 15 runs (186 to 187 atoms): 80 to 473 s each on 8 vCPUs (AMD EPYC, Intel Xeon).", "r²SCAN relaxations of forms, paths and saddles in the DFT code, 20 runs (186 to 187 atoms): 19 to 218 s each on one H100.", "r²SCAN single point, with a search for lower electronic states, in the DFT code, 10 runs (186 to 187 atoms): 47 to 68 s each on one H100.", "PBEsol stresses of the perfect crystal, for its lattice, in the DFT code (2 atoms): 13 s on 16 vCPUs (AMD EPYC).", "PBEsol single point, with a search for lower electronic states, in the DFT code, 3 runs (186 to 187 atoms): 33 to 44 s each on one H100.", "RPBE stresses of the perfect crystal, for its lattice, in the DFT code (2 atoms): 13 s on 16 vCPUs (AMD EPYC).", "RPBE single point, with a search for lower electronic states, in the DFT code, 3 runs (186 to 187 atoms): 30 to 45 s each on one H100.", "r²SCAN single point, with a search for lower electronic states, in the DFT code (187 atoms): 47 s on one H200.", "PBEsol single point, with a search for lower electronic states, in the DFT code (187 atoms): 29 s on one H200.", "RPBE single point, with a search for lower electronic states, in the DFT code (187 atoms): 29 s on one H200.", "r²SCAN relaxations of forms, paths and saddles in the DFT code, 7 runs (95 to 96 atoms): 171 to 936 s each on 8 vCPUs (AMD EPYC, AMD EPYC 9755, Intel Xeon 6975P-C).", "r²SCAN single point, with a search for lower electronic states, in the DFT code, 7 runs (95 to 96 atoms): 584 to 1,461 s each on 8 vCPUs (AMD EPYC, AMD EPYC 9755, Intel Xeon).", "PBEsol single point, with a search for lower electronic states, in the DFT code, 5 runs (95 to 96 atoms): 355 to 788 s each on 8 vCPUs (AMD EPYC, AMD EPYC 9755, Intel Xeon).", "RPBE single point, with a search for lower electronic states, in the DFT code, 5 runs (95 to 96 atoms): 338 to 869 s each on 8 vCPUs (AMD EPYC, AMD EPYC 9755, Intel Xeon)."]}